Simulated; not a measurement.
{"series": "Ru(acac)* → Ru* + acac* (acac is acetylacetonate, C5H7O2), on the clean faces of conductors", "what_changes": "the face", "about": "These values are gathered from the members' own records, and the series may have further members that aren't given here. A pair of members is compared in the methods that have both. The methods disagree on it if two put it in opposite orders, each by more than any stated margin, and it's otherwise too close to tell if one is within that margin. Signs are counted likewise. A percentage is null where the mean size is within the margin. Agreement between methods doesn't show that they're right.", "quantities": [{"quantity": "the reaction's energy, in eV", "methods_and_checks": ["Plane-wave PAW DFT. rev-vdW-DF2 made the structures and vibrations, from starts that learned potentials proposed, and r²SCAN+rVV10, optB88-vdW and RPBE are single points on those structures. optB88-vdW is close kin to rev-vdW-DF2, so their agreement shows little, and RPBE has no dispersion, so it binds large fragments too weakly. A star marks what is adsorbed. Each fragment is alone in its cell on a clean face, where a film that grows is crowded and rough. Energies are electronic, with no zero-point energy unless they say so. Against 9 binding energies of H, O and small molecules on Ru, Rh and Ir, derived from measurements, the mean absolute error was 0.33 eV (29% of the mean size) in rev-vdW-DF2, 0.49 (43%) in r²SCAN+rVV10, 0.33 (29%) in optB88-vdW and 0.29 (25%) in RPBE. In rev-vdW-DF2, all of them were too strong. RPBE's error is mostly that of NH₃ and two alkanes, which it binds too weakly or not at all. In rev-vdW-DF2, 7 differences between them of over 0.2 eV (0.61 on average) were 25% off, and 100% had the right sign. So rev-vdW-DF2 missed our pass mark (0.2 eV and 25%, with differences under 50% off and 85% right in sign). Trends between faces are barely tested. No measured case had a halogen, a precursor or a large ligand, or was on Mo or a compound. In all 26 whole reactions that were checked against tabulated enthalpies (of metal halides, carbonyls and RuO₄), all four methods put the way from the gaseous precursor to the film too far uphill, by a mean 1.6 to 1.9 eV a molecule (47% to 57% of the mean size). Their spread doesn't show this error, and how it's shared among the steps is unknown."], "members": [{"member": "CsCl-type RuSi(110)", "rev-vdW-DF2": 0.72, "r²SCAN+rVV10": 0.63, "optB88-vdW": 0.72, "RPBE": 1.42}, {"member": "Ru(0001)", "rev-vdW-DF2": -0.22, "r²SCAN+rVV10": -0.29, "optB88-vdW": -0.07, "RPBE": 0.7}, {"member": "Ru(10-11)", "rev-vdW-DF2": -0.29, "r²SCAN+rVV10": -0.31, "optB88-vdW": -0.17, "RPBE": -0.08}, {"member": "Ru(10-15)", "rev-vdW-DF2": -0.09, "r²SCAN+rVV10": -0.06, "optB88-vdW": -0.09, "RPBE": -0.24}, {"member": "RuAl(100)", "r²SCAN+rVV10": 0.61, "optB88-vdW": 0.27, "RPBE": 0.25}, {"member": "RuAl(110)", "rev-vdW-DF2": -0.04, "r²SCAN+rVV10": -0.04, "optB88-vdW": -0.03, "RPBE": 0.09}]}, {"quantity": "the barrier, as the rise from the reactants to the highest of them, the top and the products, in eV", "methods_and_checks": ["Plane-wave PAW DFT. rev-vdW-DF2 made the structures and vibrations, from starts that learned potentials proposed, and r²SCAN+rVV10, optB88-vdW and RPBE are single points on those structures. optB88-vdW is close kin to rev-vdW-DF2, so their agreement shows little, and RPBE has no dispersion, so it binds large fragments too weakly. A star marks what is adsorbed. Each fragment is alone in its cell on a clean face, where a film that grows is crowded and rough. Energies are electronic, with no zero-point energy unless they say so. Against 15 barriers of small molecules on Ru, Rh, Ir and NiAl, derived from measurements (three are those of functionals that match molecular beams, one of them RPBE), the mean absolute error was 0.41 eV (46% of the mean size) in rev-vdW-DF2, 0.50 (55%) in r²SCAN+rVV10, 0.35 (39%) in optB88-vdW and 0.16 (18%) in RPBE. On average rev-vdW-DF2 put the 7 from the gas 0.56 eV (77%) too low, the 5 splittings on the surface 0.29 eV (31%) too low and the 3 recombinations 0.28 eV (22%) too high. In rev-vdW-DF2, 29 differences between them of over 0.2 eV (0.87 on average) were 58% off, and 86% had the right sign. So rev-vdW-DF2 missed our pass mark (0.2 eV and 25%, with differences under 50% off and 85% right in sign). RPBE met it. Trends between faces are barely tested. No measured case had a halogen, a precursor or a large ligand, or was on Mo or a silicide. In all 26 whole reactions that were checked against tabulated enthalpies (of metal halides, carbonyls and RuO₄), all four methods put the way from the gaseous precursor to the film too far uphill, by a mean 1.6 to 1.9 eV a molecule (47% to 57% of the mean size). Their spread doesn't show this error, and how it's shared among the steps is unknown."], "members": [{"member": "CsCl-type RuSi(110)", "rev-vdW-DF2": 1.1, "r²SCAN+rVV10": 1.03, "optB88-vdW": 0.93, "RPBE": 1.55}, {"member": "Ru(0001)", "rev-vdW-DF2": 0.58, "r²SCAN+rVV10": 0.49, "optB88-vdW": 0.67, "RPBE": 1.43}, {"member": "Ru(10-11)", "rev-vdW-DF2": 0.65, "r²SCAN+rVV10": 0.68, "optB88-vdW": 0.68, "RPBE": 0.87}, {"member": "Ru(10-15)", "rev-vdW-DF2": 0.53, "r²SCAN+rVV10": 0.61, "optB88-vdW": 0.52, "RPBE": 0.48}, {"member": "RuAl(100)", "note": "On the lowest proposed path DFT found no saddle, and its products relaxed straight back to the reactants. The path may rise further, so the barrier is a lower bound for it.", "r²SCAN+rVV10": 0.61, "optB88-vdW": 0.27, "RPBE": 0.25}, {"member": "RuAl(110)", "rev-vdW-DF2": 0.48, "r²SCAN+rVV10": 0.59, "optB88-vdW": 0.48, "RPBE": 0.69}]}]}